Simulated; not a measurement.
{"formula": "Co2Ni4Zn", "space_group": "C2/m", "property": "plasma frequency and Fermi velocity", "method": {"name": "r²SCAN", "program": "The DFT code and BoltzTraP2 26.3.1", "known_error": "In our tests on 28 metals, its plasma frequencies missed the measured ones by 13% in the median and were mostly too high, most of all in the magnets Fe and FeSn, at 1.7 and 2.6 times the measured."}, "notes": ["The sums over the Fermi surface are at 300 K, without spin–orbit coupling. The plasma frequency is Drude's, unscreened. All electrons are taken to have one mean free path λ, which isn't calculated. Correlations that make electrons heavier are left out.", "These are the figures of the magnetic order that is given, and can change much with that order.", "The remaining notes are on the crystal's structure and ground state.", "r²SCAN puts the magnetic metals Cr, Fe and Co too low in energy beside many of their compounds, so one that has been made can seem unstable, most of all where that element is among its competing phases.", "r²SCAN can give a metal moments that are too large, or that the real one lacks, and can choose the wrong order."], "caution": "Some of these results are doubtful; see the notes after them.", "values": {"plasma_frequency_eV": 5.71, "rms_fermi_velocity_1e5_m_per_s": 4.07, "resistivity_times_mean_free_path_1e-16_ohm_m2": 9.0, "lowest_plasma_frequency_eV": 5.54, "highest_plasma_frequency_eV": 5.96, "resistivity_times_mean_free_path_along_best_axis_1e-16_ohm_m2": 7.83, "resistivity_times_mean_free_path_along_worst_axis_1e-16_ohm_m2": 10.4, "spin_polarisation_of_current_percent": 75}, "structure": {"cell": {"a": 7.769, "b": 3.526, "c": 5.633, "beta": 99.34}, "sites": [["Co", "4i", 0.1478, 0, 0.4379], ["Ni", "4i", 0.2864, 0, 0.8532], ["Ni", "4i", 0.427, 0, 0.2905], ["Zn", "2a", 0, 0, 0]], "relaxed_in": "r²SCAN", "starting_structure": "a calculated one from the Alexandria database"}, "ground_state": {"method": "r²SCAN", "program": "dft", "energy_above_hull_meV_per_atom": 55, "magnetic_order": "ferromagnetic"}, "notes_on_the_results": {"notes": ["The plasma frequency is 5.96 eV along a, 5.63 along b and 5.54 normal to the ab plane, with a root mean square of 5.71.", "The resistivity times λ is 7.83 × 10⁻¹⁶ Ω m² at 2° from a, 9.15 along b and 10.4 at 2° from the normal to the ab plane, with a harmonic mean of 9.00.", "The mean plasma frequency is 5.35 eV for the majority spin and 2.01 eV for the minority spin, which add in squares. In these sums the two spins have 0.16 and 0.66 states per eV and atom, with root-mean-square velocities of 8.68 and 1.60 × 10⁵ m/s. With one relaxation time, the current's spin polarisation is 75%, in favour of the majority spin.", "A check of the slopes at some points suggests that the interpolation makes the plasma frequency about 3% too low."]}, "run_times": {"this_property": ["r²SCAN single point with band energies, 48 runs (7 atoms, 1,280 k-points, spin-polarised): from 16 s (bands at 506 k-points) to 51 s (bands at 505 k-points) on 16 vCPUs, summing to 24 min.", "BoltzTraP2, band interpolation and Boltzmann transport, 3 runs (7 atoms, 14 bands): from 46 s (264 irreducible k-points) to 56 s (2,023 irreducible k-points) on 4 vCPUs (AMD EPYC), summing to 2.5 min.", "BoltzTraP2, band interpolation and Boltzmann transport, 2 runs (7 atoms, 14 bands): 1.9 min (5,440 irreducible k-points) and 12 min (15,586 irreducible k-points) on 32 vCPUs.", "Together these used 14 vCPU-hours."]}}